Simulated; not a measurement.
{"property": "how strain changes a hop's barrier", "host": "zinc-blende GaSb", "formula": "GaSb", "defect": "an interstitial Ni", "symbol": "Ni_i", "method": "Plane-wave PAW DFT, in a supercell of 256 sites with one k-point away from Γ, Gaussian smearing of 0.01 eV and no symmetry, at 0 K and without vibrations, dispersion or spin–orbit coupling. The starts are the lowest form and the highest saddle of the lowest path for long-range travel that a search with elastic bands had found in r²SCAN, without strain and with an older build. r²SCAN relaxed the atoms to 0.005 eV/Å without strain, and to 0.01 at each strain of the series. The saddle, to twice those forces, came from a minimum-mode search that tested its curvature and order once but not its ends, and was mostly followed by relaxations across that mode and our own Newton steps along it. HSE06, PBEsol and DD-r²SCAN each moved the atoms again, without strain. Each method has its own lattice and elastic constants, and its cutoff's middle is 570 eV in r²SCAN, 390 eV in HSE06, 390 eV in PBEsol and 570 eV in DD-r²SCAN. DD-r²SCAN is a dielectric-dependent global hybrid on r²SCAN, whose 6.5% of exact exchange is the inverse of r²SCAN's optical permittivity. Each relaxed cell was searched for lower electronic states. A strained one starts from the unstrained structure and magnetic order, so another form may come lower under strain. Dipoles come from the stress less the perfect supercell's, averaged over the defect's own symmetry.", "known_error": "This kind missed its check against measurements. The main methods missed five measured migration volumes, all small, by 93% of their mean size on average. Only one was in a host with a gap, germanium, where r²SCAN has the right sign but over twice the size. No saddle's anisotropy was checked. A migration volume can depend on the supercell's size, mostly in oxides and Ge. In r²SCAN a larger supercell changed 13 of 77 migration volumes by over 10% and 0.5 Å³, with a median of 19% among those. Ten of them were among the 32 in oxides, and two among the five in Ge.", "definitions": "Strain and stress are positive in tension. The conventional cell's a lies along x and its b in the plane of x and y, and tensors are listed as xx, yy, zz, yz, xz and xy. The elastic dipole is minus the formation energy's slope in the strain, with the atoms' chemical potentials fixed. The relaxation volume is that energy's slope in the pressure, where 1 Å³ is 6.24 meV/GPa. It's the crystal's change of volume at a fixed number of sites. An atom's listed neighbours are only its nearest, and may leave out bonds that are over about a tenth longer. The barrier is the saddle's energy over the lowest form's, which needn't lie beside it, and leaves out the defect's formation. The migration dipole is the saddle's less the mean over the lowest form's orientations, and a positive migration volume means that pressure raises the barrier. Under biaxial strain the crystal is a film on the named plane with a free face, and under uniaxial stress a bar along the named direction with free sides, both by linear elasticity. Planes or directions that are alike in r²SCAN are listed apart where another method tells them apart. They may be alike only by chance. Otherwise that method's state has less symmetry, or a slight distortion was averaged away in r²SCAN, and then which of them is singled out is arbitrary. Slopes are for the printed orientation under each equivalent plane or direction. The series takes at each sign the one that lowers the energy most, as if the defect could turn, and does so for the form and the saddle separately, so it gives the easiest copy of this hop, which needn't be enough for long-range travel. The barrier's slopes hold only while a strain splits the lowest form's orientations by less than kT.", "notes": ["Another saddle on the path lay within 0.15 eV of this one, and could become the highest under strain.", "This charge needn't be the stable one at a given Fermi level.", "PBEsol has no value for the saddle, since its run didn't finish.", "The test that the saddle is of first order didn't settle."], "host_crystal": {"space_group": "F-43m", "a_b_c_Å": {"r²SCAN": [6.132, 6.132, 6.132], "HSE06": [6.141, 6.141, 6.141], "PBEsol": [6.111, 6.111, 6.111], "DD-r²SCAN": [6.122, 6.122, 6.122]}, "volume_per_atom_Å3": {"r²SCAN": 28.82, "HSE06": 28.94, "PBEsol": 28.53, "DD-r²SCAN": 28.68}, "bulk_modulus_GPa": {"r²SCAN": 54, "HSE06": 54, "PBEsol": 48, "DD-r²SCAN": 55}, "elastic_constants_in_r²SCAN_GPa": {"C11": 87, "C12": 37, "C44": 44}, "band_gap_eV": {"r²SCAN": 0.42, "HSE06": 0.73, "DD-r²SCAN": 0.73}, "gap_under_pressure_meV_per_GPa": {"r²SCAN": 141.1, "HSE06": 153.1, "DD-r²SCAN": 144.9}}, "lowest_form": {"charge": 0, "net_spin_μB": 0, "structure_in_r²SCAN": {"point_group_within_0.04_Å": "3m", "in_words": "One Ni lies between the sites, with 3 Ga at 2.50 Å and 3 Sb at 2.61 to 2.62 Å.", "nearest_atoms_Å": ["Ni 0.00 0.00 0.00", "Ga -2.23 -0.80 -0.80", "Ga 0.80 2.23 -0.80", "Ga 0.80 -0.80 2.23", "Sb -0.68 0.69 -2.43", "Sb -0.68 -2.43 0.69", "Sb 2.43 0.69 0.69"]}, "Bader_charges_and_volumes_in_r²SCAN": "Ni -0.11 e and 16.6 Å³; the perfect host's Ga +0.38 e and 20.9 Å³; the perfect host's Sb -0.38 e and 36.8 Å³", "elastic_dipole_eV": {"r²SCAN": [1.4, 1.4, 1.4, 1.5, -1.5, -1.5], "HSE06": [1.2, 1.2, 1.2, 1.3, -1.3, -1.3], "PBEsol": [1.3, 1.3, 1.3, 1.4, -1.4, -1.4], "DD-r²SCAN": [1.4, 1.4, 1.4, 1.5, -1.5, -1.5]}, "relaxation_volume_Å3": {"r²SCAN": 4.3, "HSE06": 3.7, "PBEsol": 4.5, "DD-r²SCAN": 4.0}}, "saddle": {"charge": 0, "net_spin_μB": 0, "structure_in_r²SCAN": {"point_group_within_0.04_Å": "m", "in_words": "One Ni lies between the sites, with 1 Ga at 2.38 Å and 2 Sb at 2.46 to 2.55 Å.", "nearest_atoms_Å": ["Ni 0.00 0.00 0.00", "Ga -2.38 0.07 -0.07", "Sb -0.98 -1.59 1.59", "Sb -0.86 1.70 -1.70"]}, "Bader_charges_and_volumes_in_r²SCAN": "Ni -0.08 e and 16.6 Å³", "elastic_dipole_eV": {"r²SCAN": [1.6, 1.2, 1.2, -1.5, -1.1, 1.1], "HSE06": [2.1, 1.6, 1.6, -1.3, 0.0, 0.0], "DD-r²SCAN": [2.1, 1.5, 1.5, -1.4, 0.0, 0.0]}, "relaxation_volume_Å3": {"r²SCAN": 4.1, "HSE06": 5.2, "DD-r²SCAN": 5.0}}, "hop": {"largest_moves_between_its_ends": "Ni by (0.0, -1.6, -1.6) Å", "barrier_eV": {"r²SCAN": 0.48, "HSE06": 0.42, "DD-r²SCAN": 0.47}, "migration_dipole_eV": {"r²SCAN": [0.2, -0.2, -0.2, -1.5, -1.1, 1.1], "HSE06": [0.9, 0.3, 0.3, -1.3, 0.0, 0.0], "DD-r²SCAN": [0.7, 0.1, 0.1, -1.4, 0.0, 0.0]}, "migration_volume_Å3": {"r²SCAN": -0.2, "HSE06": 1.6, "DD-r²SCAN": 1.0}, "slopes_of_the_barrier": {"meV_per_%_of_biaxial_strain": {"(0 0 1), (0 1 0)": {"r²SCAN": -2, "HSE06": -10, "DD-r²SCAN": -7}, "(1 0 0)": {"r²SCAN": 6, "HSE06": 1, "DD-r²SCAN": 3}}, "meV_per_%_of_strain_under_uniaxial_stress": {"[1 1 0], [1 0 -1]": {"r²SCAN": -12, "HSE06": -5, "DD-r²SCAN": -3}, "[1 -1 0], [1 0 1]": {"r²SCAN": 11, "HSE06": -5, "DD-r²SCAN": -3}, "[0 1 1]": {"r²SCAN": 18, "HSE06": 14, "DD-r²SCAN": 16}, "[0 1 -1]": {"r²SCAN": -12, "HSE06": -13, "DD-r²SCAN": -13}}}, "classical_rates_with_an_assumed_prefactor_of_1e13_per_s": {"at_400_°C": {"log10_of_hops_per_s": {"r²SCAN": 9.4, "HSE06": 9.9, "DD-r²SCAN": 9.4}, "factor_at_1_GPa_of_pressure": {"r²SCAN": 1.0, "HSE06": 0.85, "DD-r²SCAN": 0.9}, "range_of_the_methods_in_decades": 0.4}}}, "agreement_of_the_methods": "Each of the defect's volumes and slopes has 3 to 4 methods. Of the 8 that aren't close to zero, they differ on the sign of 2 (the migration volume and the uniaxial slope for the barrier on [1 -1 0]), and their range is a median 47% of the largest size.", "series_in_r²SCAN": {"hydrostatic_pressure": {"volume_change_%": [-1.5, 0.0, 1.5], "pressure_GPa": [0.83, 0.0, -0.77], "lowest_form": {"change_in_formation_energy_meV": [23, 0, -21], "mean_distance_from_Ni_to_its_3_nearest_Ga_Å": [2.489, 2.499, 2.508]}, "saddle": {"change_in_formation_energy_meV": [15, 0, -25], "mean_distance_from_Ni_to_its_1_nearest_Ga_Å": [2.459, 2.377, 2.338]}, "barrier_eV": [0.468, 0.475, 0.471]}, "biaxial_strain_on_(0 0 1)_unless_another_is_named": {"strain_%": [-2.0, -1.0, 0.0, 1.0, 2.0], "stress_GPa": [-1.99, -0.96, 0.0, 0.89, 1.71], "volume_change_per_unit_strain": 1.15, "lowest_form": {"change_in_formation_energy_meV": [33, 16, 0, -17, -34], "mean_distance_from_Ni_to_its_3_nearest_Ga_Å": [2.485, 2.492, 2.499, 2.506, 2.514]}, "saddle": {"plane": ["(1 0 0)", "(1 0 0)", null, "(0 0 1)", "(0 0 1)"], "change_in_formation_energy_meV": [8, 7, 0, -27, -68], "mean_distance_from_Ni_to_its_1_nearest_Ga_Å": [2.469, 2.431, 2.377, 2.34, 2.319]}, "barrier_eV": [0.451, 0.466, 0.475, 0.465, 0.441]}, "uniaxial_stress_along_[1 1 0]_unless_another_is_named": {"strain_%": [-1.0, 0.0, 1.0], "stress_GPa": [-0.92, 0.0, 0.87], "volume_change_per_unit_strain": 0.56, "lowest_form": {"direction": ["[1 1 0]", null, "[1 -1 0]"], "change_in_formation_energy_meV": [-8, 0, -25], "mean_distance_from_Ni_to_its_3_nearest_Ga_Å": [2.493, 2.499, 2.499]}, "saddle": {"direction": ["[0 1 1]", null, "[1 1 0]"], "change_in_formation_energy_meV": [-13, 0, -26], "mean_distance_from_Ni_to_its_1_nearest_Ga_Å": [2.433, 2.377, 2.406]}, "barrier_eV": [0.471, 0.475, 0.475]}}, "run_times": ["r²SCAN relaxation and search for lower states of the perfect supercell, in the DFT code (256 atoms): 449 s on 32 vCPUs (AMD EPYC).", "r²SCAN relaxation and search for lower states, in the DFT code (257 atoms): 1,590 s on 32 vCPUs (AMD EPYC 9755).", "r²SCAN relaxations and searches for lower states under strain of the perfect supercell, in the DFT code, 6 runs (256 atoms): 1,095 to 2,344 s each on 32 vCPUs (AMD EPYC, Intel Xeon).", "r²SCAN relaxations and searches for lower states under strain, in the DFT code, in which at least one calculation stopped for want of memory (257 atoms): 1,683 s on 32 vCPUs (AMD EPYC 9755).", "r²SCAN relaxations and searches for lower states under strain, in the DFT code (257 atoms): 7,912 s on 32 vCPUs (AMD EPYC).", "r²SCAN saddle search and search for lower states, in the DFT code (257 atoms): 7,561 s on 32 vCPUs (AMD EPYC 9755).", "r²SCAN saddle searches and searches for lower states under strain, in the DFT code, in which at least one calculation stopped for want of memory (257 atoms): 2,072 s on 32 vCPUs (AMD EPYC 9755).", "r²SCAN saddle searches and searches for lower states under strain, in the DFT code (257 atoms): 9,145 s on 32 vCPUs (AMD EPYC).", "HSE06 relaxation and search for lower states of the perfect supercell, in the DFT code (256 atoms): 101 s on one H100.", "HSE06 relaxation and search for lower states, in the DFT code (257 atoms): 143 s on one H100.", "HSE06 saddle search and search for lower states, in the DFT code (257 atoms): 199 s on one H100.", "PBEsol relaxation and search for lower states of the perfect supercell, in the DFT code (256 atoms): 371 s on 32 vCPUs (AMD EPYC 9755).", "PBEsol relaxation and search for lower states, in the DFT code (257 atoms): 1,282 s on 32 vCPUs (Intel Xeon Platinum 8259CL).", "PBEsol saddle search and search for lower states, in the DFT code, 2 runs (257 atoms): 2,462 to 3,439 s each on 32 vCPUs (Intel Xeon 6975P-C).", "DD-r²SCAN relaxation and search for lower states of the perfect supercell, in the DFT code (256 atoms): 174 s on one H200.", "DD-r²SCAN relaxation and search for lower states, in the DFT code (257 atoms): 256 s on one H100.", "DD-r²SCAN saddle search and search for lower states, in the DFT code (257 atoms): 255 s on one H100."]}